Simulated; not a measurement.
{"formula": "ScGa3N4", "space_group": "Cm", "property": "point defect", "of": {"defect": "Si on Ga's site", "site": ["Ga", "2a", 0.4974, 0, 0.4916]}, "method": {"name": "DD-RSH-CAM supercell at one k-point, with the atoms relaxed from where r²SCAN left them after a search in PBEsol, and corrected for its size, with r²SCAN's changes of energy in a larger supercell of 144 atoms", "program": "VASP 6.6.1, with our DFT code for the band gap and the permittivities, and pydefect 0.10.1 for the correction", "known_error": "Seventeen donors' levels were 0.19 eV from measured ones on average, but the six deeper than 0.1 eV were 0.4 off and the worst 1.7; those tests had no larger supercell and no relaxation in the hybrid."}, "notes": ["VASP then relaxed the perfect cell and three of the defect's structures in DD-RSH-CAM, on the same lattice. The perfect cell's atoms moved by up to 0.01 Å, which gained 0.02 eV, and the defect's structures were given the same moves beforehand. The valence-band top is the perfect cell's highest level, moved by r²SCAN's step from its k-point to the true top, and the gap of 3.7 eV is DD-RSH-CAM's by our DFT code. DD-RSH-CAM's share of exact exchange falls from 100% at short range to 17% at long range, which is the inverse of the crystal's electronic permittivity, and is half way between at 0.3 Å.", "A DX centre isn't ruled out, since the search has missed that deep state of charge −1 in other such donors. Only the nearest neighbours are listed, so longer bonds may be left out. An element's sites are numbered in the order in which the structure lists them.", "A shallow level's depth isn't the hybrid's own, since the model takes its mass and permittivity from the study in r²SCAN.", "The remaining notes are on the crystal's structure and ground state.", "The gap in r²SCAN is typically 20 to 30% too narrow, by our tests."], "values": {"host_band_gap_eV": 3.74, "stable_charges": [1, 0], "transition_levels": [{"charges": "+1/0", "above_valence_band_eV": 3.72, "below_conduction_band_eV": 0.03, "kind": "shallow donor"}]}, "structure": {"cell": {"a": 11.922, "b": 3.263, "c": 5.664, "beta": 118.33}, "sites": [["Sc", "2a", 0, 0, 0], ["Ga", "2a", 0.2433, 0, 0.9038], ["Ga", "2a", 0.4974, 0, 0.4916], ["Ga", "2a", 0.7493, 0, 0.4161], ["N", "2a", 0.057, 0, 0.7067], ["N", "2a", 0.3067, 0, 0.3015], ["N", "2a", 0.5645, 0, 0.242], ["N", "2a", 0.8014, 0, 0.8011]], "relaxed_in": "r²SCAN", "starting_structure": "an ordered model of a disordered alloy, made by putting other elements into a structure from the Materials Project or the Crystallography Open Database and relaxing it with the learned potential PET-OMat"}, "ground_state": {"method": "r²SCAN", "program": "our DFT code", "energy_above_hull_meV_per_atom": 135, "magnetic_order": "none"}, "notes_on_the_results": {"notes": ["Charges from +1 to −1 were calculated, in a supercell of 72 atoms whose images lie 9.8 Å apart. There, at one mean-value k-point, away from Γ, VASP relaxed 34 defect structures with PBEsol, and then, with r²SCAN, the best at each charge that the defect held. A relaxation stops, often at its first step in the second functional, once it is predicted to gain under 4 meV more in the first or 8 meV in the second, and that gain is counted. One that runs out of steps may have up to 50 meV left. The size correction (after Kumagai and Oba) uses a static permittivity of 10.5 to 11.8 by axis. Each of three sites of Ga had its own search through the charges. The numbers here are for the site Ga2, on which the defect costs least in r²SCAN, to within 0.05 eV, at a charge of +1.", "With r²SCAN, VASP also relaxed the states that are stable or nearly so in a larger supercell, of 144 atoms whose images lie 12.4 Å apart, and corrected them likewise. That changed their energies by −0.04 eV at +1. DD-RSH-CAM wasn't run in that cell, and its energies at those charges are given the same changes.", "As the Fermi level rises through the gap, the defect's charge goes from +1 to 0. (+1/0) is shallow: no deeper state of its electron was found, and a hydrogen-like model with a calculated band mass of 0.22 free-electron masses binds it by roughly 0.025 eV. No negative state was found to be stable in the gap.", "Counting from the valence-band top, the study from r²SCAN's energies, in HSE06's gap of 3.4 eV, has (+1/0) shallow, about 0.025 eV from the conduction-band bottom by a hydrogen-like model.", "At a charge of +1, it has 4 N at 1.74 to 1.82 Å, where Ga had 4 N at 1.93 to 2.00 Å.", "In DD-RSH-CAM some of the charge is in a band at a charge of 0, so that state is left out.", "The defect's own relaxation in DD-RSH-CAM gained 0.01 eV at +1 and 0.01 eV at −1.", "The levels on the other sites are only for information, and are from r²SCAN's energies in the first supercell, counted from HSE06's valence-band top. On Ga1 it costs 0.17 eV more in mid-gap, and has (+1/0) shallow, about 0.025 eV from the conduction-band bottom by a hydrogen-like model. On Ga3 it costs 0.17 eV more in mid-gap, and has (+1/0) shallow, about 0.025 eV from the conduction-band bottom by a hydrogen-like model.", "These further numbers aren't settled. A state at a charge of 0 isn't counted, since some of the charge is in a band. If it is counted, then by DD-RSH-CAM's own states, at +1, 0 and −1, (+1/0) lies 0.56 eV inside the conduction band. The energy of so spread an electron depends on the cell. At its one k-point, the perfect crystal's lowest empty level lies 1.07 eV above the conduction-band bottom, and the electron gains up to 0.33 eV by exchange with itself."]}, "run_times": {"this_property": ["Our DFT code, r²SCAN DFPT permittivity and Born charges with their ground state (8 atoms, 160 k-points, further k-points of its own for the field's response): 51 s on 4 vCPUs (Intel Xeon 6975P-C).", "Our DFT code, RPA@r²SCAN dielectric matrix at one q-point with its ground state (8 atoms, 6 k-points, 870 empty bands, 150 eV screening cutoff): 11 s on 4 vCPUs (AMD EPYC).", "Our DFT code, DD-RSH-CAM single point (8 atoms, 108 k-points): 21 s on 16 vCPUs (AMD EPYC).", "Our DFT code, DD-RSH-CAM's screened stand-in single point with band energies (8 atoms, 108 k-points, bands at 4 k-points): 59 s on 16 vCPUs (AMD EPYC).", "Our DFT code, r²SCAN single point (8 atoms, 96 k-points): 5 s on 4 vCPUs (Intel Xeon 6975P-C).", "Our DFT code, HSE06 single point with band energies (8 atoms, 108 k-points, bands at 4 k-points): 42 s on 16 vCPUs (AMD EPYC).", "Our DFT code, r²SCAN single point with band energies (8 atoms, 225 k-points, bands at 4 k-points): 8 s on 4 vCPUs (AMD EPYC 9R45).", "Our DFT code, r²SCAN DFPT Γ-point phonons, permittivity and Born charges with their ground state (8 atoms, 160 k-points, further k-points of its own for the field's response): 17 s on 16 vCPUs (AMD EPYC).", "pydefect, finite-size charge corrections, 34 runs: 2 to 3 s each on 4 vCPUs, summing to 70 s.", "Its runs, timed or not, include those on the perfect crystal, and the semilocal search for the defect's structures."]}}